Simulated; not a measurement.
{"formula": "AcOsSi2", "space_group": "P2_1/m", "property": "relaxed structure and formation energy", "method": {"name": "r²SCAN", "program": "dft", "known_error": "On alloys and other crystals with few anions or none in our tests, it missed measured formation enthalpies by 0.05 eV per atom and volumes by 1.5% on average."}, "notes": ["A learned potential took the relaxation's first steps, and DFT finished it. No distortion of lower symmetry was looked for, except any that an order of spins or orbitals brings, so the crystal may be unstable against one.", "The values with spin–orbit coupling rest on a further run, with no atom moved. All the others leave it out.", "The hull is built from a list of measured and predicted phases of these elements, in the same method. Most of those were relaxed by a learned potential and then loosely by DFT, which in a few left the potential's cell as it was.", "In our tests the cohesive energies of 22 transition metals missed by 0.4 eV per atom on average, and a compound carries its elements' errors in proportion.", "The states at the Fermi level are averaged over about 0.1 eV.", "A label such as Si1 counts that element's sites, in the structure's order.", "The formation energy is relative to fcc Ac, hcp Os and diamond Si.", "Our list of phases has no other structure of this formula, so none was compared.", "Actinium has no stable isotope, so this crystal is radioactive."], "values": {"formation_energy_eV_per_atom": -0.667, "energy_above_hull_meV_per_atom": 0, "cohesive_energy_eV_per_atom": 5.91, "band_gap_eV": 0.0, "states_at_fermi_level_per_eV_per_atom": 0.39, "unenhanced_sommerfeld_coefficient_mJ_per_K2_per_mol_of_atoms": 0.93, "density_g_per_cm3": 9.62, "volume_Å3_per_atom": 20.43, "magnetic_order": "none", "formation_energy_with_spin_orbit_eV_per_atom": -0.661, "band_gap_with_spin_orbit_eV": 0.0, "states_at_fermi_level_with_spin_orbit_per_eV_per_atom": 0.4, "dimensions_of_bonding": 3, "is_polar": false, "nearest_neighbours_Å": {"Os–Si": 2.43, "Ac–Si": 3.09}, "neighbours": {"Ac": "10 Si at 3.09 to 3.71 Å, 5 Os (2 at 3.35, 1 at 3.41 and 2 at 3.68 Å) and 2 Ac at 3.98 Å", "Os": "5 Si (2 at 2.43, 2 at 2.44 and 1 at 2.50 Å), 2 Os at 3.21 Å and 5 Ac (2 at 3.35, 1 at 3.41 and 2 at 3.68 Å)", "Si1": "1 Os at 2.43 Å, 2 Si at 2.69 Å and 6 Ac at 3.23 to 3.43 Å", "Si2": "4 Os (1 at 2.43, 2 at 2.44 and 1 at 2.50 Å), 2 Si at 2.69 Å and 3 Ac (1 at 3.09 and 2 at 3.26 Å) [1 more Ac at 3.71 Å]"}, "lowest_mixture_of_other_formulas": [{"formula": "AcOs2Si2", "space_group": "I4/mmm", "share_of_atoms": 0.625, "formation_energy_eV_per_atom": -0.694, "structure_is_by_analogy": true}, {"formula": "AcSi2", "space_group": "I4_1/amd", "share_of_atoms": 0.375, "formation_energy_eV_per_atom": -0.607, "structure_is_by_analogy": true}], "energy_above_that_mixture_meV_per_atom": -5}, "structure": {"cell": {"a": 4.6, "b": 4.293, "c": 8.498, "beta": 103.16}, "sites": [["Ac", "2e", 0.0979, 0.25, 0.2024], ["Os", "2e", 0.3775, 0.25, 0.6099], ["Si", "2e", 0.4571, 0.25, 0.9022], ["Si", "2e", 0.8244, 0.25, 0.5024]], "relaxed_in": "r²SCAN", "before_relaxation": {"source": "a guess, made by putting other elements into another crystal's structure, and relaxing or resizing it with learned potentials", "space_group": "P2_1/m", "cell": {"a": 4.62, "b": 4.281, "c": 8.416, "beta": 103.34}, "sites": [["Ac", "2e", 0.0965, 0.25, 0.1955], ["Os", "2e", 0.3843, 0.25, 0.6028], ["Si", "2e", 0.4439, 0.25, 0.8967], ["Si", "2e", 0.8311, 0.25, 0.4989]]}}, "notes_on_the_results": {"notes": ["The relaxed crystal is itself among the listed phases, one built by analogy with a form of PrRuSi₂.", "No lower state came from starting with parallel or opposed spins."]}, "run_times": {"relaxation_and_ground_state": ["The learned potential PET-MAD, first guess at the structure, which DFT may not use (8 atoms): 13 s on 4 vCPUs (AMD EPYC).", "r²SCAN single point, 9 runs (8 atoms): from 19 s (224 k-points, light settings) to 2.2 min (196 k-points, spin-polarised, light settings) on 4 vCPUs (Intel Xeon), summing to 8.1 min.", "r²SCAN single point, 5 runs: from 14 s (8 atoms, 528 k-points) to 92 s (16 atoms, 112 k-points, spin-polarised, light settings) on 16 vCPUs (Intel Xeon), summing to 3.4 min.", "r²SCAN relaxation (8 atoms, 252 k-points, 9 steps): 35 s on 16 vCPUs (AMD EPYC).", "r²SCAN single point with band energies (8 atoms, 270 k-points, bands at 384 k-points): 20 s on 16 vCPUs (Intel Xeon).", "r²SCAN single point with density of states (8 atoms, 150 k-points, 1,200-point k-mesh for the density of states): 17 s on 16 vCPUs (Intel Xeon).", "r²SCAN+SOC single point with density of states (8 atoms, 150 k-points, 1,200-point k-mesh for the density of states): 2.2 min on 16 vCPUs (Intel Xeon).", "Together these used 2.4 vCPU-hours."]}}